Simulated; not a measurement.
{"formula": "Rb2BaZn2S4", "space_group": "C2/m", "property": "spin–orbit splittings at the band edges", "method": {"name": "r²SCAN with spin–orbit coupling", "program": "dft", "known_error": "In our tests on 11 semiconductors with no atom heavier than tellurium, r²SCAN's split-off energies were typically 5% under the measured ones (in Carrier and Wei, arXiv:cond-mat/0403409), while its gaps are usually too narrow, and its spin splittings have had only one test against measurement (Sakano et al., arXiv:1205.3005)."}, "notes": ["The bands, and so the gap, were made self-consistent with spin–orbit coupling, with no atom moved.", "The crystal has an inversion, which with time reversal keeps every level twofold, so no band's spins are split.", "Coordinates of k are in the reciprocal axes of the conventional cell.", "The remaining notes are on the crystal's structure and ground state.", "The gap in r²SCAN+rVV10 is typically 20 to 30% too narrow, by our tests."], "values": {"r²SCAN_gap_without_the_coupling_eV": 2.47, "r²SCAN_gap_with_the_coupling_eV": 2.47, "valence_top_at": "zone-boundary point k = (1, 0, −0.5)", "conduction_bottom_at": "Γ", "valence_spin_splitting_meV": 0, "valence_spin_splitting_coefficient_α_eV_Å": 0, "conduction_spin_splitting_meV": 0, "conduction_spin_splitting_coefficient_α_eV_Å": 0}, "structure": {"cell": {"a": 16.341, "b": 4.109, "c": 8.309, "beta": 115.06}, "sites": [["Rb", "4i", 0.1234, 0, 0.5586], ["Ba", "2a", 0, 0, 0], ["Zn", "4i", 0.3271, 0, 0.0357], ["S", "4i", 0.2137, 0, 0.1464], ["S", "4i", 0.4715, 0, 0.2473]], "relaxed_in": "r²SCAN+rVV10", "starting_structure": "a calculated one from the Alexandria database"}, "ground_state": {"method": "r²SCAN+rVV10", "program": "dft", "energy_above_hull_meV_per_atom": 45, "magnetic_order": "none"}, "notes_on_the_results": {"notes": ["Without the coupling, neither edge is a threefold level that lies clear of the other bands, so no split-off energy is given."]}, "run_times": {"this_property": ["r²SCAN single point, 2 runs (9 atoms): 11 s (48 k-points) and 19 s (160 k-points) on 4 vCPUs (Intel Xeon).", "r²SCAN single point with band energies, 2 runs (9 atoms, 48 k-points): 12 s (bands at 21 k-points) and 23 s (bands at 85 k-points) on 4 vCPUs (Intel Xeon).", "r²SCAN+SOC single point with band energies (9 atoms, 48 k-points, with a search for the band edges over many further k-points): 22 s on 16 vCPUs (Intel Xeon).", "Together these used 10 vCPU-minutes."]}}